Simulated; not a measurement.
{"formula": "AlSbSe3", "space_group": "Cmc2_1", "property": "refractive index and optical absorption", "method": {"name": "r²SCAN+rVV10 by independent particles, moved to HSE06's gap, without excitons, local fields, phonons or spin–orbit coupling", "program": "dft", "known_error": "In our tests on 54 crystals with direct gaps over 1.2 eV, it missed the refractive index measured below the gap by 3% on average, while Abbe numbers were about a quarter too high, and absorption near the edge was often only half the measured."}, "notes": ["Local fields would lower the index and the absorption most for light polarised perpendicular to its layers. In our tests on four layered semiconductors, that index less the one within the layers was 0.2 to 0.6 too high, so a large birefringence may be half the real one, and a small one many times too small or of the wrong sign. If p, d or f levels of Sb form a band edge, spin–orbit coupling mixes them, which can brighten a weak or forbidden transition, though not one that parity forbids, and can shrink the spread between polarisations.", "The onsets share the error of HSE06's gap. In our tests on 150 semiconductors to which it gave 1 to 4 eV, HSE06 missed the measured gap by 0.3 eV on average, and was up to about 1 eV too narrow in ionic ones.", "Coordinates of k are in the reciprocal axes of the conventional cell.", "The remaining notes are on the crystal's structure and ground state.", "The gap in r²SCAN+rVV10 is typically 20 to 30% too narrow, by our tests.", "With spin–orbit coupling a gap in r²SCAN+rVV10 is usually too narrow, so it needn't be nearer the real one than the gap without."], "caution": "Some of these results are doubtful; see the notes after them.", "structure": {"cell": {"a": 3.969, "b": 21.925, "c": 6.336}, "sites": [["Al", "4a", 0, 0.1111, 0], ["Sb", "4a", 0, 0.3423, 0.0627], ["Se", "4a", 0, 0.0859, 0.3596], ["Se", "4a", 0, 0.2091, 0.8424], ["Se", "4a", 0, 0.4365, 0.3355]], "relaxed_in": "r²SCAN+rVV10", "starting_structure": "a calculated one from the Alexandria database"}, "values": {"refractive_index_at_long_wavelengths": 2.99, "electronic_permittivity": 8.93, "refractive_index_at_589_nm": 3.53, "refractive_index_at_589_nm_by_polarisation": {"along a": 3.72, "along b": 3.43, "along c": 3.43}, "birefringence_at_long_wavelengths": 0.161, "birefringence_at_589_nm": 0.291, "abbe_number": null, "onset_of_direct_absorption_at_1_per_μm_eV": 2.2, "onset_above_band_gap_eV": 0.19, "onset_of_direct_absorption_at_10_per_μm_eV": 2.53, "direct_absorption_at_589_nm_per_μm": 0, "efficiency_of_an_ideal_solar_cell_0.5_μm_thick_by_direct_absorption_percent": 16.6}, "ground_state": {"method": "r²SCAN+rVV10", "program": "dft", "energy_above_hull_meV_per_atom": 32, "magnetic_order": "none"}, "notes_on_the_results": {"notes": ["Every transition is moved up by 0.38 eV, which makes the least direct gap 2.15 eV, as in HSE06. The band gap in HSE06 is 2.01 eV, and without phonons nothing is absorbed between the two.", "The transition across r²SCAN+rVV10's least direct gap, at a point near k = (0.17, 0.5, 0), is weak: its Kane energy 2|p|²/m is 0.25 eV, as a mean over polarisations (0.54 along a, 0.02 along b and 0.18 along c). The first transition at that point whose mean Kane energy is 1 eV or more lies 0.96 eV higher.", "Some polarisation reaches 1 per μm at 2.16 eV, and at 2.26 eV all of them do, a spread of 0.09 eV. By axis, it is first reached at 2.16 eV along a, 2.26 eV along b and 2.22 eV along c.", "Up to 9 eV, the mean ε₂, smoothed, has a peak of 15 at 3.7 eV.", "The mean index rises by 0.6892 from 656 to 486 nm, for an Abbe number of 3.7, which doesn't count, since the crystal absorbs at or near those wavelengths.", "Sunlight (AM1.5G) offers 14.3 mA/cm² above the band gap of 2.01 eV, of which a film 500 nm thick on a mirror, with no reflection at its front, absorbs 10.6 by direct transitions. With only the radiative loss of a perfect absorber with that gap, a film's efficiency would be 16.6%.", "Spin–orbit coupling, which is left out, narrows the least direct gap by 0.11 eV, and may move the onsets by as much. The absorption at 589 nm could then be much stronger."]}, "run_times": {"this_property": ["HSE06 single point with band energies (10 atoms, 36 k-points, bands at 5 k-points): 31 s on 16 vCPUs (AMD EPYC).", "r²SCAN+rVV10 single point with independent-particle optics, 2 runs (10 atoms, 60 k-points): 34 s (1 k-point for the optics, 19 empty bands) and 4.6 min (50 empty bands) on 4 vCPUs (AMD EPYC).", "Together these used 29 vCPU-minutes."]}}